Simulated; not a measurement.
{"material": "amorphous SiO₂/largely crystalline HfO₂ with an oxide layer of 75% Ta and 25% Gd", "family": "dipole layers between amorphous silica and largely crystalline hafnia", "design": {"dopant": "Gd", "codopant": "Ta", "share": 75}, "added_cations_1e14_per_cm2": {"Gd": 1.81, "Ta": 5.44}, "method": "Learned potentials made this structure. NEP89 quenched the two films, and PET-MAD relaxed them, and then, with every mass set to 25 u, melted the middle of the stack at 5000 K, held it at 3200 K for 4.5 ps, cooled it to 1400 K in 9 ps and then to 100 K, and relaxed it. r²SCAN in VASP at 420 eV (PAW, Γ point, dipole correction) then relaxed it for up to 12 steps, towards 0.12 eV/Å. Atoms tagged 0 stayed where the potentials put them, and those tagged 2 moved as one body. A threshold shift is the vacuum step of a blank, which is the same stack with a layer of HfO₂, less this stack's. The learned potential is poor for open 4f shells, so it melted Y in place of Gd, and only the DFT relaxation tells the two apart. There Gd is trivalent, with its 4f electrons held in the core, so their levels are left out of the gap. Our DFT code has no PAW file of Eu, Gd or Yb with 4f in the core, so VASP calculated these cells. The undoped ones are our DFT code's.", "check_against_measurements": "This method missed its check: for six elements, differences between mean shifts were 0.32 V off, where 0.25 was allowed and predicting no change gives 0.44. That supports a large change's direction, and not its size. The other quantities are unchecked. Measured with Gd alone, in other stacks: about −0.35 V from a cap of unknown dose, though +0.11 V without the gate's silicon overlayer (Caraveo-Frescas et al., Applied Physics Letters, 2012).", "limits": "There is no silicon channel, gate metal or fixed charge, and the layer was put at the interface by hand. The potentials have no explicit long-range electrostatics. PET-MAD's energies favour large dipoles more than r²SCAN's do, so it probably exaggerates differences between layers. The slab's free faces can set its gap. The melt's height is fixed by an assumed volume for each oxide, which the added thickness mostly repeats.", "note": "This is one small glass. Its step scatters from glass to glass by 0.6 to 1.2 V, depending on the layer, so only the mean of many is a prediction. A state's shares are of its weight inside VASP's PAW spheres, and another division would give other shares.", "zero_of_the_shifts": "The blank only adds HfO₂ to HfO₂, which should shift nothing, yet its vacuum step lies 0.26 ± 0.05 V from that of the stack with no layer, for an unknown cause. So the zero of these shifts is unsure by about that much, and those from the blank were mostly more negative than the measured ones. This layer's mean shift is negative from the blank and positive from the stack with no layer, so the calculation doesn't show which way it moves a threshold.", "threshold_shift_of_all_cells_V": {"mean": -0.2, "standard_error": 0.069, "cells": 125, "mean_from_the_stack_with_no_layer": 0.067}, "r2SCAN": {"vacuum_step_hafnia_less_silica_eV": -1.507, "slab_gap_eV": 4.039, "highest_filled_state_shares": {"O": 0.95, "Si": 0.0, "Hf": 0.05, "Ta": 0.0, "Gd": 0.0}, "lowest_empty_state_shares": {"O": 0.15, "Si": 0.01, "Hf": 0.12, "Ta": 0.73, "Gd": 0.0}, "threshold_shift_V": 0.09, "largest_force_left_eV_per_angstrom": 0.384, "dopants": {"Gd": {"effective_coordination_number": 4.44, "oxygen_bond_angstrom": 2.228, "share_of_its_oxygens_on_Si": 0.43, "share_of_its_oxygens_on_Hf": 0.29}, "Ta": {"effective_coordination_number": 5.14, "oxygen_bond_angstrom": 1.955, "share_of_its_oxygens_on_Si": 0.3, "share_of_its_oxygens_on_Hf": 0.52}}, "Si_O_Si_bridges": 42, "oxygens_on_one_Si": 12, "O_O_bonds": 0}, "structure_from_the_learned_potentials": {"cell_angstrom": [10.5, 10.5, 30.0], "elements": "O O O O O O Si O O O O O Si Si O O Si O O Si O O Si Si O O O Si O Si Si O O O O O Si O O O Si O O Si Si Si O Si Si Si Si Si O O Si Si O O O O O Si O O Si O O O O O O O Hf O Hf Hf O Hf Hf Hf O Hf O O O O O O O Hf Hf O Hf Hf O O O O Hf O O O Hf O O O O Hf O O O O O Hf O O O Hf Hf Hf O Hf O O O Hf Hf O O O O O O O O O O Hf Hf O O O Hf O O O O O O O O Ta O O Ta O Ta O O O O Ta O O O Ta Gd Gd Ta O", "tags": "11011101000011110100001111110101011001101010001011111001111110011000000121112121222212212121211121221121211211122111211112222122112212222121112211111111111111111111111111", "positions_angstrom": [[6.442, 3.21, 11.543], [10.423, 1.62, 12.661], [5.738, 10.232, 6.479], [0.093, 9.934, 14.256], [6.003, 1.79, 13.547], [5.051, 2.356, 9.565], [6.43, 6.566, 7.708], [7.747, 5.748, 11.18], [1.25, 0.537, 7.592], [0.655, 1.933, 5.472], [3.642, 8.702, 6.918], [6.142, 5.999, 9.229], [2.921, 3.951, 13.888], [3.782, 7.287, 10.848], [10.036, 1.41, 9.291], [2.207, 10.434, 13.063], [0.728, 7.141, 8.109], [2.342, 2.113, 9.461], [9.621, 7.134, 5.562], [8.644, 1.46, 8.447], [10.139, 5.967, 7.866], [3.02, 0.403, 5.8], [8.963, 5.489, 12.21], [7.412, 9.743, 11.362], [5.119, 6.583, 11.456], [5.298, 3.004, 17.167], [6.973, 8.282, 10.768], [5.775, 3.315, 13.026], [0.461, 9.756, 5.367], [1.666, 9.886, 14.545], [0.999, 1.764, 8.629], [10.348, 5.976, 11.539], [2.16, 6.698, 7.456], [0.865, 7.49, 9.664], [6.624, 0.554, 10.83], [4.944, 6.432, 6.993], [1.363, 0.512, 5.976], [7.677, 2.431, 9.327], [7.198, 9.764, 13.023], [7.773, 0.113, 8.221], [3.77, 1.372, 9.613], [8.379, 9.39, 6.05], [1.52, 3.619, 13.133], [7.14, 9.61, 7.107], [4.124, 10.233, 6.857], [3.674, 7.267, 7.628], [6.686, 0.174, 15.372], [10.28, 2.947, 6.457], [0.922, 7.114, 11.224], [6.541, 6.67, 10.668], [3.634, 10.158, 12.238], [6.458, 2.142, 10.336], [8.54, 6.325, 13.526], [0.056, 8.493, 7.513], [9.87, 8.713, 6.06], [10.478, 3.11, 13.274], [9.01, 9.908, 11.268], [2.447, 6.541, 11.391], [4.176, 3.682, 12.903], [8.843, 4.925, 17.066], [4.938, 8.589, 16.301], [9.252, 5.818, 6.51], [8.962, 2.128, 6.995], [2.454, 8.498, 14.9], [6.13, 0.236, 13.881], [9.746, 4.379, 5.866], [3.961, 7.389, 9.223], [6.796, 8.162, 7.771], [7.65, 5.815, 6.915], [4.055, 0.388, 8.35], [0.745, 3.134, 7.772], [3.854, 0.798, 11.144], [5.203, 6.544, 23.103], [8.758, 4.068, 20.601], [6.564, 1.303, 17.042], [6.61, 8.148, 17.338], [5.202, 2.66, 24.576], [6.978, 7.835, 20.498], [3.452, 3.956, 24.206], [1.575, 0.12, 19.463], [1.703, 2.661, 24.579], [6.954, 9.207, 24.204], [10.453, 0.177, 22.818], [6.952, 2.706, 22.622], [7.077, 1.639, 19.016], [5.205, 7.912, 24.574], [5.202, 10.353, 24.628], [9.306, 3.938, 12.512], [3.451, 2.706, 22.621], [1.726, 5.387, 18.907], [3.453, 9.207, 24.204], [8.443, 9.253, 20.588], [6.95, 3.956, 24.206], [10.458, 2.851, 20.507], [5.215, 6.882, 21.07], [3.072, 9.376, 18.638], [3.453, 0.178, 22.814], [2.978, 1.569, 18.862], [8.701, 6.543, 23.104], [10.456, 7.957, 22.618], [10.425, 9.442, 18.996], [5.556, 8.513, 19.235], [10.453, 9.204, 24.205], [8.688, 1.546, 20.989], [3.454, 5.429, 22.817], [4.426, 0.659, 16.9], [1.656, 1.468, 21.031], [1.702, 6.542, 23.102], [1.234, 2.408, 16.946], [1.293, 10.444, 10.53], [7.006, 4.517, 18.997], [8.703, 7.912, 24.575], [8.702, 10.353, 24.633], [6.826, 2.94, 20.495], [1.788, 3.97, 20.376], [5.192, 1.623, 21.028], [10.454, 2.704, 22.624], [8.702, 0.248, 19.312], [10.495, 8.009, 20.454], [3.48, 2.675, 20.513], [7.488, 10.001, 17.794], [5.204, 1.293, 23.104], [3.454, 7.956, 22.619], [1.702, 5.102, 24.629], [5.202, 5.102, 24.631], [5.072, 4.836, 18.243], [1.703, 1.293, 23.106], [8.704, 2.662, 24.579], [1.778, 9.171, 20.788], [4.968, 3.971, 20.164], [8.699, 5.102, 24.632], [6.951, 5.429, 22.816], [1.76, 6.72, 20.748], [6.956, 7.957, 22.618], [1.702, 7.911, 24.573], [6.955, 0.181, 22.816], [1.704, 10.352, 24.632], [3.564, 7.849, 20.275], [10.452, 3.956, 24.208], [3.618, 6.251, 19.016], [3.171, 3.996, 17.966], [8.733, 6.651, 20.93], [8.705, 1.294, 23.107], [10.45, 5.429, 22.818], [1.128, 5.194, 16.813], [0.094, 7.099, 15.042], [2.33, 7.561, 17.134], [4.678, 10.122, 13.479], [10.348, 4.014, 18.731], [8.59, 2.146, 16.867], [3.682, 8.77, 11.47], [10.063, 3.297, 16.767], [5.894, 6.108, 16.956], [10.443, 6.532, 19.006], [8.785, 5.362, 19.087], [2.776, 5.486, 14.451], [0.272, 10.343, 11.928], [7.74, 7.052, 18.708], [6.472, 4.318, 14.035], [10.098, 3.365, 14.867], [7.738, 7.747, 15.748], [3.235, 2.288, 16.957], [10.414, 1.4, 19.112], [0.524, 8.352, 12.202], [2.194, 0.195, 15.874], [1.696, 6.549, 15.639], [9.044, 8.348, 14.177], [7.469, 5.552, 15.416], [3.328, 9.264, 16.742], [3.183, 2.972, 15.183]]}, "structure_after_r2SCAN": {"cell_angstrom": [10.5, 10.5, 30.0], "elements": "O O O O O O Si O O O O O Si Si O O Si O O Si O O Si Si O O O Si O Si Si O O O O O Si O O O Si O O Si Si Si O Si Si Si Si Si O O Si Si O O O O O Si O O Si O O O O O O O Hf O Hf Hf O Hf Hf Hf O Hf O O O O O O O Hf Hf O Hf Hf O O O O Hf O O O Hf O O O O Hf O O O O O Hf O O O Hf Hf Hf O Hf O O O Hf Hf O O O O O O O O O O Hf Hf O O O Hf O O O O O O O O Ta O O Ta O Ta O O O O Ta O O O Ta Gd Gd Ta O", "tags": "11011101000011110100001111110101011001101010001011111001111110011000000121112121222212212121211121221121211211122111211112222122112212222121112211111111111111111111111111", "positions_angstrom": [[6.507, 2.909, 11.676], [10.256, 1.284, 12.806], [5.738, 10.232, 6.479], [0.165, 9.559, 14.395], [6.177, 1.513, 13.763], [5.043, 2.262, 9.679], [6.43, 6.566, 7.708], [7.725, 5.525, 11.175], [1.25, 0.537, 7.592], [0.655, 1.933, 5.472], [3.642, 8.702, 6.918], [6.142, 5.999, 9.229], [2.936, 3.423, 13.974], [3.786, 7.145, 10.834], [10.042, 1.4, 9.287], [2.257, 10.167, 13.173], [0.728, 7.141, 8.109], [2.325, 2.042, 9.513], [9.621, 7.134, 5.562], [8.644, 1.46, 8.447], [10.139, 5.967, 7.866], [3.02, 0.403, 5.8], [8.996, 5.258, 12.141], [7.495, 9.575, 11.289], [5.119, 6.442, 11.457], [5.358, 2.245, 17.195], [7.025, 8.106, 10.773], [5.794, 2.972, 13.131], [0.461, 9.756, 5.367], [1.746, 9.481, 14.61], [0.999, 1.764, 8.629], [10.351, 5.758, 11.425], [2.16, 6.698, 7.456], [0.846, 7.451, 9.673], [6.648, 0.361, 10.781], [4.944, 6.432, 6.993], [1.363, 0.512, 5.976], [7.665, 2.378, 9.366], [7.342, 9.567, 12.946], [7.773, 0.113, 8.221], [3.753, 1.287, 9.671], [8.379, 9.39, 6.05], [1.493, 3.14, 13.272], [7.14, 9.61, 7.107], [4.124, 10.233, 6.857], [3.674, 7.267, 7.628], [6.848, -0.42, 15.321], [10.28, 2.947, 6.457], [0.922, 6.921, 11.186], [6.557, 6.523, 10.698], [3.652, 9.977, 12.272], [6.476, 1.972, 10.375], [8.598, 6.072, 13.478], [0.056, 8.493, 7.513], [9.87, 8.713, 6.06], [10.401, 2.795, 13.342], [9.078, 9.745, 11.087], [2.449, 6.35, 11.312], [4.172, 3.183, 12.955], [8.859, 4.19, 17.209], [5.033, 7.848, 16.277], [9.252, 5.818, 6.51], [8.962, 2.128, 6.995], [2.492, 8.057, 14.902], [6.261, -0.077, 13.876], [9.746, 4.379, 5.866], [3.961, 7.389, 9.223], [6.796, 8.162, 7.771], [7.65, 5.815, 6.915], [4.055, 0.388, 8.35], [0.745, 3.134, 7.772], [3.828, 0.622, 11.168], [5.263, 5.596, 23.069], [8.796, 3.118, 20.611], [6.652, 0.541, 17.08], [6.612, 7.302, 17.412], [5.262, 1.712, 24.542], [7.033, 6.96, 20.512], [3.513, 3.008, 24.172], [1.63, -0.769, 19.407], [1.763, 1.712, 24.545], [7.014, 8.259, 24.17], [10.513, -0.771, 22.784], [7.013, 1.758, 22.588], [7.22, 0.885, 19.022], [5.266, 6.964, 24.54], [5.263, 9.404, 24.594], [9.37, 3.714, 12.485], [3.511, 1.757, 22.587], [1.771, 4.512, 18.989], [3.513, 8.258, 24.17], [8.525, 8.34, 20.57], [7.011, 3.008, 24.172], [10.498, 1.922, 20.479], [5.269, 5.962, 21.044], [3.22, 8.642, 18.639], [3.513, -0.77, 22.78], [2.936, 0.773, 18.774], [8.761, 5.594, 23.07], [10.516, 7.008, 22.584], [10.473, 8.577, 18.997], [5.594, 7.685, 19.302], [10.513, 8.256, 24.171], [8.819, 0.583, 20.985], [3.514, 4.481, 22.783], [4.579, -0.08, 16.909], [1.721, 0.517, 20.995], [1.763, 5.594, 23.068], [1.248, 1.794, 16.822], [1.307, 10.326, 10.64], [6.992, 3.771, 19.127], [8.764, 6.963, 24.541], [8.763, 9.405, 24.599], [6.827, 2.111, 20.494], [1.835, 3.035, 20.387], [5.239, 0.715, 20.988], [10.514, 1.756, 22.59], [8.769, -0.632, 19.314], [10.553, 7.148, 20.457], [3.518, 1.746, 20.484], [7.485, 9.227, 17.815], [5.264, 0.345, 23.069], [3.514, 7.007, 22.585], [1.763, 4.154, 24.595], [5.263, 4.154, 24.597], [5.127, 4.039, 18.242], [1.763, 0.344, 23.072], [8.764, 1.713, 24.545], [1.845, 8.246, 20.714], [4.957, 3.063, 20.13], [8.759, 4.154, 24.598], [7.012, 4.48, 22.782], [1.835, 5.799, 20.775], [7.017, 7.009, 22.584], [1.763, 6.962, 24.539], [7.016, -0.768, 22.782], [1.764, 9.403, 24.597], [3.647, 6.984, 20.262], [10.512, 3.008, 24.174], [3.635, 5.451, 18.976], [3.197, 3.222, 17.969], [8.763, 5.733, 20.949], [8.765, 0.345, 23.073], [10.511, 4.48, 22.784], [1.137, 4.568, 16.893], [0.048, 6.607, 15.177], [2.397, 6.969, 17.105], [4.786, 9.913, 13.432], [10.401, 3.182, 18.77], [8.628, 1.417, 16.813], [3.638, 8.586, 11.523], [10.073, 2.601, 16.788], [6.001, 5.337, 17.018], [10.506, 5.679, 19.082], [8.822, 4.523, 19.175], [2.81, 4.94, 14.567], [0.247, 10.084, 11.982], [7.808, 6.254, 18.753], [6.392, 4.087, 14.073], [9.9, 3.098, 14.899], [7.817, 7.103, 15.88], [3.297, 1.55, 16.918], [10.472, 0.534, 19.037], [0.516, 8.104, 12.235], [2.342, -0.296, 15.982], [1.644, 5.943, 15.732], [9.017, 8.031, 14.374], [7.802, 4.941, 15.376], [3.468, 8.623, 16.714], [3.254, 2.37, 15.198]]}, "run_times": ["melt and quench of 2 cells with the learned potential PET-MAD, 64 runs (170 atoms): 2,797 to 6,468 s each on 4 vCPUs (AMD EPYC, Intel Xeon).", "r²SCAN relaxation in VASP, 127 runs (170 atoms): 1,144 to 11,300 s each on 16 vCPUs (AMD EPYC, Intel Xeon).", "HSE06 single point in VASP, 4 runs (170 atoms): 1,618 to 2,633 s each on 16 vCPUs (AMD EPYC)."]}